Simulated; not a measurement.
{"formula": "NbIrGe", "space_group": "F-43m", "property": "second-order optical susceptibility", "method": {"name": "r²SCAN perturbation theory to third order, for the electrons at low frequency with the ions held", "program": "The DFT code, with our own scripts for the figures over directions", "known_error": "In our tests on CdTe, ZnGeP₂, GaAs and ZnO, whose gaps in r²SCAN are under 1.5 eV, the largest entries were 1.2, 1.2, 1.35 and 3.2 times those measured with infrared light (ZnO's by Zu et al., arXiv:2304.14532), and a smaller entry was far rougher."}, "notes": ["The response has local fields but no excitons, and keeps r²SCAN's own gap, which is about 0.9 eV on its k-mesh, though a mesh can miss the band edges.", "d is half of χ⁽²⁾, in Voigt's notation with x, y and z along a, b and c. Symmetry, and Kleinman's at low frequency, gives the entries that aren't listed, and all change sign in the inverted crystal.", "A powder's d is Kurtz and Perry's root mean square over orientations, which ignores phase matching. The largest d is a size, without its sign.", "A direction in square brackets is a lattice vector's.", "The values leave out spin–orbit coupling.", "The remaining notes are on the crystal's structure and ground state.", "In an intermetallic compound, boride, carbide or silicide of a transition metal, the gap in r²SCAN can be too wide as well as too narrow."], "values": {"powder_d_pm_per_V": 70.4, "largest_d_with_pump_and_harmonic_polarised_alike_pm_per_V": 96.1, "light_polarised_for_that_d": "along [111]", "d_pm_per_V": {"d14": 83.3}, "refractive_index": 4.351, "miller_ratio_pm_per_V": 0.012}, "structure": {"cell": {"a": 5.987}, "sites": [["Nb", "4a", 0, 0, 0], ["Ir", "4c", 0.25, 0.25, 0.25], ["Ge", "4b", 0.5, 0.5, 0.5]], "relaxed_in": "r²SCAN", "starting_structure": "a calculated one from the Alexandria database"}, "ground_state": {"method": "r²SCAN", "program": "dft", "energy_above_hull_meV_per_atom": 0, "magnetic_order": "none"}, "notes_on_the_results": {"notes": ["Miller's ratio is the powder's d over the cube of the mean linear susceptibility. The run bounds its own numerical error at 0.20 pm/V in an entry of d."]}, "run_times": {"this_property": ["r²SCAN DFPT Raman tensors and χ⁽²⁾ with their ground state (3 atoms, 6×6×6 k-mesh, 12×12×12 k-mesh for the density and further k-points of its own for the field's response): 79 s on 16 vCPUs (Intel Xeon)."]}}